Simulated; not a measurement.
{"formula": "RhSb2", "space_group": "P2_1/c", "property": "point defect", "of": {"defect": "Ge on Sb's site", "site": ["Sb", "4e", 0.1552, 0.1378, 0.8252]}, "method": {"name": "HSE06 supercell at one k-point, with the atoms held where r²SCAN left them after a search in PBEsol, and corrected for its size", "program": "VASP 6.6.1, with our DFT code for the band gap and the permittivities, and pydefect 0.10.1 for the correction", "known_error": "Only two deep acceptors' levels were checked, which were 0.06 and 0.13 eV deeper than measured; those tests had no host whose gap r²SCAN closes."}, "notes": ["Only the nearest neighbours are listed, so longer bonds may be left out."], "caution": "Some of these results are doubtful; see the notes after them.", "structure": {"cell": {"a": 6.661, "b": 6.606, "c": 6.738, "beta": 116.21}, "sites": [["Rh", "4e", 0.2288, -0.0001, 0.2133], ["Sb", "4e", 0.1552, 0.1378, 0.8252], ["Sb", "4e", 0.349, 0.6357, 0.1274]], "relaxed_in": "r²SCAN", "starting_structure": "a measured one from the Crystallography Open Database"}, "values": {"host_band_gap_eV": 0.12, "stable_charges": [0, -1], "transition_levels": [{"charges": "0/-1", "above_valence_band_eV": null, "below_conduction_band_eV": null}]}, "ground_state": {"method": "r²SCAN", "program": "our DFT code", "energy_above_hull_meV_per_atom": 0, "magnetic_order": "none"}, "notes_on_the_results": {"notes": ["Charges from +1 to −1 were calculated, in a supercell of 48 atoms whose images lie 9.7 Å apart. There, at one mean-value k-point, away from Γ, VASP relaxed nine defect structures with PBEsol, and then, with r²SCAN, the best at each charge that the defect held. A relaxation stops, often at its first step in the second functional, once it is predicted to gain under 4 meV more in the first or 8 meV in the second, and that gain is counted. One that runs out of steps may have up to 50 meV left. The size correction (after Kumagai and Oba) uses a static permittivity of 32 to 35 by axis, from our DFT code's perturbation theory with r²SCAN. That functional gives this crystal a direct gap of only 0.18 eV, so the permittivity is a rough one, from a coarse k-mesh that avoids the points of high symmetry. Of two sites it is on the one that is lowest at a charge of −1, by 0.25 eV in PBEsol. Its other charges were started only there, and on another site its levels may differ.", "VASP then ran HSE06 on two of the defect's structures and on the perfect cell, with the atoms held. Those are the states that were stable in r²SCAN or might become so, and the hybrid hasn't tested any other charge. The valence-band top is the perfect cell's highest level, moved by r²SCAN's step from its k-point to the true top, and the gap of 0.1 eV is HSE06's by our DFT code. Spin–orbit coupling is left out, and may narrow that gap by up to a few tenths of an eV.", "A carrier that is widely spread in r²SCAN isn't shown to be localised in the hybrid. In so small a cell its exchange with itself and the size correction then make its level too deep, so that isn't settled. In our tests such acceptors came out 0.15 to 0.35 eV deeper than measured.", "As the Fermi level rises through the gap, the defect's charge goes from 0 to −1. (0/−1) isn't settled, and came out 0.08 eV above the valence-band top and 0.04 eV below the conduction-band bottom. No positive state was found to be stable in the gap.", "Counting from the valence-band top, the study from r²SCAN's energies, in the same gap, has (0/−1) shallow, under 0.01 eV from the valence-band top by a hydrogen-like model.", "At a charge of −1, it has 3 Rh at 2.51 to 2.57 Å and 1 Sb at 2.79 Å, where Sb had 3 Rh at 2.61 Å and 1 Sb at 2.87 Å. At a charge of 0, with one unpaired electron, it has 3 Rh at 2.50 to 2.57 Å and 1 Sb at 2.82 Å, where Sb had 3 Rh at 2.61 Å and 1 Sb at 2.87 Å.", "The remaining notes are on the crystal's structure and ground state.", "In r²SCAN, a gap as narrow as this crystal's is often half the real one, or less."]}, "run_times": {"this_property": ["Our DFT code, r²SCAN single point, 2 runs (12 atoms): 11 s (32 k-points) and 26 s (144 k-points) on 4 vCPUs (AMD EPYC).", "Our DFT code, r²SCAN single point with band energies, 2 runs (12 atoms, 96 k-points): 9 s (bands at 56 k-points) and 18 s (bands at 155 k-points) on 16 vCPUs (AMD EPYC).", "Our DFT code, r²SCAN single point with band energies, 3 runs (12 atoms): from 13 s (72 k-points, bands at 4 k-points) to 20 s (96 k-points, bands at 20 k-points) on 4 vCPUs (AMD EPYC), summing to 51 s.", "Our DFT code, HSE06 single point with band energies, 3 runs (12 atoms, 64 k-points): from 4.1 min (bands at 5 k-points) to 5.5 min (bands at 7 k-points) on 16 vCPUs (AMD EPYC), summing to 14 min.", "Our DFT code, r²SCAN DFPT permittivity and Born charges with their ground state (12 atoms, 36 k-points): 4.1 min on 16 vCPUs (AMD EPYC).", "Our DFT code, r²SCAN DFPT Γ-point phonons with their ground state (12 atoms, 36 k-points): 15 min on 16 vCPUs (AMD EPYC).", "pydefect, finite-size charge corrections, 10 runs: 2 to 3 s each on 4 vCPUs, summing to 24 s.", "Its runs, timed or not, include those on the perfect crystal, and the semilocal search for the defect's structures."]}}